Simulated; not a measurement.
{"series": "Guests making the same hops into vacancies of amorphous Ta₃₆Si₁₄N₅₀, in which only the guest changes", "guest": "Si", "host": "amorphous Ta₃₆Si₁₄N₅₀", "what": "One Si atom on a site of Ta, hopping into a vacancy of that site's element beside it. A real glass needn't diffuse by vacancies, which can close up, above all when it's warm.", "method": "Plane-wave PAW DFT in our DFT code, in neutral cells at the host's own lattice, with a Gaussian smearing of 0.1 eV and no vibrational terms. r²SCAN relaxed the atoms to about 0.025 eV/Å, and ran climbing-image elastic bands to 0.06, at the one k-point (¼, ¼, ¼) and without the program's default test that a top has only one unstable direction. Its energies are single points with a search for lower electronic states, on a shifted 2×2×2 mesh, with a smooth cutoff centred on 510 eV, and are extrapolated to no smearing. PBEsol and RPBE have the same structures, scaled to the host's volume in that functional, with no relaxation or search of their own, so a very low barrier can come out negative. They start from r²SCAN's state, or for a foreign guest from V to Ni afresh, with a moment on it.", "search": "The learned potential PET-MAD-S 1.6 tried 24 random vacancies, each with up to three of its nearest like atoms. 20 stayed open at both ends of a hop with a barrier, and each took its easiest such hop. r²SCAN ran 12 of them for the host's own atom, and these are among those that it confirmed. So they aren't a fair sample of all its sites, and probably favour that atom over a guest. A guest starts from that atom's band. The potential also relaxed three bowed paths for it, and r²SCAN ran the lowest that went another way, if that was about as low. Other neighbours' hops, and the vacancy's way back round the guest, weren't tried.", "definitions": "The substitution energy is that of exchanging a host atom for the guest, with both elements as reservoirs. It and the binding count from any lower state to which the host relaxed once its atom was put back (host_settled_by_eV). A vacancy's formation energy is against its own element too. The binding is positive where the guest makes the vacancy cheaper to form. The barrier is the path's top over its start. The activation over the host's own atom is the guest's barrier, less that atom's on the same hop and less the binding. An element's reference is its crystal, relaxed in each functional: diamond-type Si; body-centred cubic Ta. A rate is (kT/h) exp(−barrier/kT), with that prefactor assumed, for a guest that is already at the start. It ignores the hop back, and so is no rate of diffusion. Neighbours lie within 0.45 Å of the sum of the two covalent radii. Charges and volumes are Bader's, and are null where the program warned of unstable basins at or beside the guest, and for Be, whose charges proved erratic. Moments are Hirshfeld's, and in a host that is otherwise no magnet a small one on the cell alone may be an artefact. atoms_near lists those within 3.6 Å of the guest, by their x, y and z from it in Å. band is at the one k-point, and gives each image's distance of the guest from its start in Å, and its energy in eV. Of the other bands, an unfinished one was usually stopped as too high, so its top is no saddle, and one to no well ends under 0.05 eV below its top. band's_warnings are the program's own codes. estimated_change_at_a_relaxed_volume_eV comes from the pressures and the bulk modulus, and isn't included in any value.", "lab_check": "This sort of host hasn't been checked. In metallic glasses, changes between guests in the main method's mean activation over the host's own atom missed those in measured activation energies of diffusion by 105% of their size.", "known_errors": "Sites differ, and one guest's barriers in one host scatter by a median 60% of their mean. A missed path leaves a barrier too high. Twice as many bowed paths from another seed moved 48 barriers by a mean of 0.000 eV (0.0% of their mean size). Going from the one k-point to the mesh moved 1309 barriers of voids and vacancies by a mean of 0.05 eV (5% of their mean size), and a 3×3×3 mesh then moved 16 voids' barriers by a mean of 0.02 eV (1% of their mean size). VASP's r²SCAN, on the same structures, differed from 23 barriers by a mean of 0.005 eV (0.5% of their mean size). The test of a top's order left 13 voids' barriers unchanged, 12 of them in metallic glasses. Three more, in trial cells of nitrides, gave no comparison, as the repeat found a lower start. No larger cell was tried.", "the_host": {"cells": "3 periodic cells with no surface, chosen from four or five for a low energy and no strong Bragg peak, though so small a cell can be partly ordered or demixed. Learned potentials quenched them from the melt (NEP89, under 1 GPa, at about 500 K/ps; PET-MAD-S 1.6 at about 200 K/ps), with springs to keep hot anions from pairing. The learned PET-MAD-S 1.6 annealed each briefly and kept whichever of 320 or more local disturbances, swaps of unlike atoms among them, lowered it, and r²SCAN relaxed it to about zero stress. Such a glass can still settle further, and a deposited film can be more porous, less pure or crystalline.", "atoms_in_a_cell": {"N": 56, "Si": 16, "Ta": 40}, "in_r²SCAN_without_spin": {"density_g_cm3": 10.23, "one_cell's_rough_bulk_modulus_GPa": 190, "states_at_the_Fermi_level_per_eV_and_atom": 0.2}}, "over_the_hops": {"on_Ta_sites": {"substitution_energy_eV": {"count": 1, "mean": {"r²SCAN": 1.04, "PBEsol": 0.89, "RPBE": 1.02}, "methods'_agreement_beyond_0.05_eV": {"on_each_member's_sign": {"agree": 1, "disagree": 0}}}, "binding_to_the_vacancy_eV": {"count": 1, "mean": {"r²SCAN": 0.0, "PBEsol": -0.06, "RPBE": 0.01}, "methods'_agreement_beyond_0.05_eV": {"on_each_member's_sign": {"agree": 0, "disagree": 0, "too_close_to_tell": 1}}}, "barrier_eV": {"count": 1, "mean": {"r²SCAN": 0.9, "PBEsol": 0.94, "RPBE": 0.91}, "methods'_agreement_beyond_0.05_eV": {"on_each_member's_sign": {"agree": 1, "disagree": 0}}}, "activation_over_the_host's_own_atom_eV": {"count": 1, "mean": {"r²SCAN": -0.1, "PBEsol": 0.01, "RPBE": -0.12}, "methods'_agreement_beyond_0.05_eV": {"on_each_member's_sign": {"agree": 0, "disagree": 0, "too_close_to_tell": 1}}}}}, "hops": [{"hop": 1, "cell": 2, "between_sites_of": "Ta", "barrier_eV": {"r²SCAN": 0.9, "PBEsol": 0.94, "RPBE": 0.91}, "end_over_start_eV": {"r²SCAN": -0.83, "PBEsol": -0.87, "RPBE": -0.74}, "substitution_energy_eV": {"r²SCAN": 1.04, "PBEsol": 0.89, "RPBE": 1.02}, "binding_to_the_vacancy_eV": {"r²SCAN": 0.0, "PBEsol": -0.06, "RPBE": 0.01}, "activation_over_the_host's_own_atom_eV": {"r²SCAN": -0.1, "PBEsol": 0.01, "RPBE": -0.12}, "barrier_of_the_host's_own_atom_eV": {"r²SCAN": 1.01, "PBEsol": 0.99, "RPBE": 1.01}, "vacancy's_formation_energy_with_no_guest_eV": {"r²SCAN": 2.25, "PBEsol": 2.56, "RPBE": 1.8}, "log10_of_the_hop's_rate_per_s": {"100 °C": {"r²SCAN": 0.7, "PBEsol": 0.2, "RPBE": 0.6, "spread": 0.5}, "400 °C": {"r²SCAN": 6.4, "PBEsol": 6.1, "RPBE": 6.4, "spread": 0.3}}, "in_r²SCAN": {"with_no_vacancy": {"distance_from_the_site_Å": 0.2, "neighbours": {"N": {"count": 5, "shortest_Å": 1.85, "mean_Å": 1.95}, "Ta": {"count": 5, "shortest_Å": 2.81, "mean_Å": 2.89}}, "charge_e": 2.38, "volume_Å³": 5.8, "moment_μB": 0.0}, "at_the_start": {"neighbours": {"N": {"count": 3, "shortest_Å": 1.76, "mean_Å": 1.81}, "Ta": {"count": 4, "shortest_Å": 2.81, "mean_Å": 3.09}}, "charge_e": 2.07, "volume_Å³": 8.4, "moment_μB": 0.0, "atoms_near": "N 0.91 -1.27 0.81; N -1.29 0.93 0.85; N -1.10 -1.04 -1.10; N -0.81 1.64 -2.06; Ta 1.97 1.93 0.55; N 1.19 -0.70 -2.57; Si 0.29 -2.84 0.64; Ta 2.59 -0.58 1.53; Si -1.38 2.68 1.01; N 1.59 0.75 2.70; Ta 2.56 0.62 -1.88; Ta -2.31 0.38 -2.25; N 0.33 3.10 0.91; N -1.10 -2.63 1.61; Ta -3.22 0.52 0.77; Ta -0.24 -1.99 -2.77; N 0.41 -3.32 -1.03; N 1.94 2.56 -1.45"}, "at_the_top": {"neighbours": {"N": {"count": 3, "shortest_Å": 1.67, "mean_Å": 1.69}, "Si": {"count": 1, "shortest_Å": 2.65, "mean_Å": 2.65}, "Ta": {"count": 2, "shortest_Å": 3.05, "mean_Å": 3.12}}, "charge_e": 2.97, "volume_Å³": 5.1, "moment_μB": 0.0, "atoms_near": "N -0.82 1.29 0.66; N 1.36 -0.84 0.52; N -0.74 -0.77 -1.35; Si 0.81 -2.50 0.37; N -0.58 -2.23 1.36; N -0.36 1.97 -2.27; Ta -2.87 0.88 0.55; Ta -1.89 0.71 -2.48; N 1.65 -0.28 -2.78; Si -0.94 3.05 0.79; Ta -2.52 -1.83 -1.15; N 0.89 -2.95 -1.29; Ta 2.40 2.34 0.41; N 2.07 1.11 2.44; Ta 3.13 -0.24 1.27; Ta 0.26 -1.62 -3.01"}, "moving_most_across_the_top": "the guest", "at_the_end": {"neighbours": {"N": {"count": 4, "shortest_Å": 1.75, "mean_Å": 1.78}, "Si": {"count": 1, "shortest_Å": 2.58, "mean_Å": 2.58}, "Ta": {"count": 1, "shortest_Å": 2.93, "mean_Å": 2.93}}, "charge_e": 3.12, "volume_Å³": 3.6, "moment_μB": 0.0}, "jump_Å": 2.23, "neighbours_left_behind": 5, "other_atoms_that_moved_over_1_Å": [], "band": [[0.0, 0.0], [0.2, 0.17], [0.6, 0.88], [1.2, 0.22], [1.3, 0.14], [1.4, 0.55], [1.8, 0.04], [2.1, -0.86], [2.2, -0.91]], "moved_with_spin": false, "rise_in_the_cell's_pressure_from_start_to_top_GPa": 0.09, "estimated_change_at_a_relaxed_volume_eV": {"barrier": 0.0}}}], "run_times": ["r²SCAN relaxations and elastic bands in our DFT code, for a hop into a vacancy (111 atoms): 35 s on one H200.", "searches for lower electronic states, and single points in r²SCAN, PBEsol and RPBE, in our DFT code, 3 runs (111 to 112 atoms): 42 to 115 s each on one H200.", "a search for paths on the learned potential PET-MAD-S 1.6 (111 atoms): 684 s on 4 vCPUs (Intel Xeon).", "r²SCAN relaxations and elastic bands in our DFT code, for a hop into a vacancy (111 atoms): 54 s on one H100.", "searches for lower electronic states, and single points in r²SCAN, PBEsol and RPBE, in our DFT code, 3 runs (111 to 112 atoms): 43 to 102 s each on one H100.", "r²SCAN relaxations in our DFT code, of a guest on the host's site (112 atoms): 302 s on 8 vCPUs (AMD EPYC).", "r²SCAN relaxation of an element's crystal in our DFT code, 2 runs (1 to 2 atoms): 6 to 11 s each on 8 vCPUs (AMD EPYC).", "PBEsol relaxation of an element's crystal in our DFT code, 2 runs (1 to 2 atoms): 5 to 8 s each on 8 vCPUs (AMD EPYC).", "RPBE relaxation of an element's crystal in our DFT code, 2 runs (1 to 2 atoms): 6 to 9 s each on 8 vCPUs (AMD EPYC)."]}